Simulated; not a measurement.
{"formula": "BaSr2O3", "space_group": "Immm", "property": "Seebeck coefficient against doping and temperature", "of": {"carriers": "electrons"}, "method": {"name": "Boltzmann equation at a constant relaxation time, on r²SCAN's bands with spin–orbit coupling", "program": "The DFT code and BoltzTraP2 26.3.1", "known_error": "In our only tests with gaps over 1 eV in r²SCAN, on three oxides and TiCoSb, whose gaps reach 2.2 eV, it fell short of all 14 measured coefficients, typically by a third."}, "notes": ["BoltzTraP2 interpolated the bands from 428 k-points that symmetry leaves distinct, and misses further points near the edges by about 1 meV.", "Each mass is that of one parabolic band with as many electrons and the same conductivity or Seebeck coefficient.", "The values without an axis are for grains of all orientations side by side.", "While one sign of carrier conducts, the coefficient depends on how the relaxation time changes with energy, and not on its length. The second set of values has scattering in proportion to the density of states, which in doped crystals missed measurements by more, nearly always falling short, and sometimes had the wrong sign.", "The highest power factor is sought among the dopings of 10¹⁷ to 10²¹ per cm³ that give the coefficient the carriers' own sign, and leave the Fermi level within 0.5 eV of the gap.", "Doping only moves the Fermi level in the static crystal's bands, which is crude at 10²¹ per cm³. Phonon drag and polarons are left out, and whether the crystal can be so doped or so heated isn't calculated.", "The remaining notes are on the crystal's structure and ground state.", "The gap in r²SCAN is typically 20 to 30% too narrow, by our tests."], "values": {"net_doping_per_cm3": [1e+18, 1e+19, 1e+20, 1e+21], "seebeck_coefficient_microvolt_per_K": {"300 K": [-495, -303, -139, -35], "600 K": [-602, -405, -217, -69], "900 K": [-657, -459, -266, -98]}, "seebeck_coefficient_with_scattering_by_density_of_states_microvolt_per_K": {"300 K": [-394, -209, -89, -25], "600 K": [-525, -330, -160, -50], "900 K": [-594, -397, -212, -73]}, "seebeck_coefficient_by_axis_microvolt_per_K": {"a": {"300 K": [-484, -293, -134, -38], "600 K": [-597, -400, -214, -72], "900 K": [-656, -459, -266, -102]}, "b": {"300 K": [-533, -338, -154, -40], "600 K": [-623, -425, -231, -74], "900 K": [-672, -474, -278, -104]}, "c": {"300 K": [-484, -292, -132, -26], "600 K": [-590, -394, -206, -56], "900 K": [-643, -445, -251, -86]}}, "conductivity_over_relaxation_time_1e18_per_ohm_m_s": {"300 K": [0.054, 0.54, 5.3, 48], "600 K": [0.052, 0.52, 5.2, 48], "900 K": [0.051, 0.51, 5.0, 47]}, "conductivity_over_relaxation_time_by_axis_1e18_per_ohm_m_s": {"a": {"300 K": [0.067, 0.66, 6.2, 55], "600 K": [0.061, 0.61, 6.0, 55], "900 K": [0.059, 0.59, 5.8, 55]}, "b": {"300 K": [0.036, 0.38, 4.5, 50], "600 K": [0.045, 0.45, 4.7, 50], "900 K": [0.047, 0.47, 4.8, 49]}, "c": {"300 K": [0.057, 0.57, 5.2, 39], "600 K": [0.051, 0.51, 4.9, 38], "900 K": [0.047, 0.47, 4.5, 37]}}, "fermi_level_above_the_conduction_band_bottom_eV": {"300 K": [-0.07, -0.01, 0.08, 0.31], "600 K": [-0.21, -0.09, 0.04, 0.3], "900 K": [-0.38, -0.2, -0.01, 0.29]}, "conductivity_mass_in_electron_masses": {"300 K": [0.53, 0.53, 0.53, 0.59], "600 K": [0.54, 0.54, 0.54, 0.59], "900 K": [0.55, 0.55, 0.56, 0.6]}, "seebeck_mass_in_electron_masses": {"300 K": [1.0, 1.0, 1.2, 1.2], "600 K": [1.2, 1.2, 1.2, 1.2], "900 K": [1.2, 1.2, 1.2, 1.2]}, "highest_power_factor_over_relaxation_time_1e10_W_per_m_K2_s": {"300 K": 10, "600 K": 29, "900 K": 50}, "doping_at_that_power_factor_per_cm3": {"300 K": 1e+20, "600 K": 3e+20, "900 K": 5e+20}, "seebeck_coefficient_at_that_power_factor_microvolt_per_K": {"300 K": -118, "600 K": -136, "900 K": -145}, "gap_of_these_bands_eV": 2.92}, "structure": {"cell": {"a": 3.726, "b": 5.301, "c": 11.267}, "sites": [["Ba", "2a", 0, 0, 0], ["Sr", "4i", 0, 0, 0.3316], ["O", "2d", 0.5, 0, 0.5], ["O", "4j", 0.5, 0, 0.1783]], "relaxed_in": "r²SCAN", "starting_structure": "a calculated one from the Alexandria database"}, "ground_state": {"method": "r²SCAN", "program": "dft", "energy_above_hull_meV_per_atom": 25, "magnetic_order": "none"}, "notes_on_the_results": {"notes": ["The bands have a gap of 2.92 eV, against a gap of 2.94 eV without spin–orbit coupling.", "Within 0.3 eV of their bottom, the conduction bands have minima at the zone-boundary point k = (0, 0, 1) (one valley) and at the zone-boundary point k = (0.5, 0, 0.5) (2 valleys, 0.04 eV higher). Here k is in the reciprocal axes of the conventional cell. Valleys with a barrier of under 15 meV between them count as one."]}, "run_times": {"this_property": ["r²SCAN+SOC single point with band energies, 3 runs (6 atoms, 72 k-points): from 8 s (bands at 65 k-points) to 13 s (bands at 252 k-points) on 16 vCPUs (AMD EPYC), summing to 29 s.", "BoltzTraP2, band interpolation and Boltzmann transport (6 atoms, 9 bands, 428 irreducible k-points): 11 s on 4 vCPUs (Intel Xeon).", "BoltzTraP2, band interpolation and search for valleys (6 atoms, 9 bands, 428 irreducible k-points): 6 s on 4 vCPUs (AMD EPYC).", "Together these used 8.9 vCPU-minutes."]}}